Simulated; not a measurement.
{"fragment": "Al", "formula": "Al", "covered_by": "C*, 15 in the cell, or 10.7 a nm²", "face": "Al₃Ti(110)", "about": "Part of a network of reactions for the thermal atomic layer deposition of Al3Ti on itself. The slab was cut from the crystal at rev-vdW-DF2's lattice (a = 3.833, c = 8.610 Å), and is 8.1 Å thick, with its lowest 57% of atoms held and Al outermost. In rev-vdW-DF2 it had the lowest surface energy of 23 endings of 9 low-index faces that aren't polar, each in its smallest cell, at chemical potentials midway between those of the film's equilibria with its two neighbouring solids. In rev-vdW-DF2's tests of this slab with Cl, CO and an adatom, a finer k-mesh than the energies' moved an energy of adsorption by up to 0.03 eV (1.9%), a wider cell (where the site was the same) by 0.007 eV (0.5%), and more held layers by 0.07 eV (4.5%), where the percentages are of those energies' mean size.", "method": "Plane-wave PAW DFT in our DFT code. rev-vdW-DF2 made the structures and vibrations, from starts that learned potentials proposed, and r²SCAN+rVV10, optB88-vdW and RPBE are single points on those structures. optB88-vdW is close kin to rev-vdW-DF2, so their agreement shows little. RPBE has no dispersion, so it binds large fragments too weakly, to the slab and to each other. A star marks what is adsorbed. Energies are electronic, with no zero-point energy unless they say so. PET-MAD ran with D3 dispersion. The slab is Al66Ti18, with its lowest 48 atoms held, in a cell of 1.40 nm² by 22.5 Å, with a dipole correction. Its k-mesh is 2×2 shifted for structures and 3×3 shifted for energies, which are extrapolated from a Gaussian smearing of 0.2 eV. Each energy had a search for lower electronic states. rev-vdW-DF2's also tested for a magnet, and the other methods have spin only where it found one. In a bond or a structure the slab's atoms are marked (s) and the layer's (l), and z is from the slab's highest atom under the layer alone. Atoms count as bonded within 1.22 times the sum of their covalent radii plus 0.1 Å, and hollows of different stacking aren't told apart. Wavenumbers are with the slab held still, so by the reduced mass the stretch of a bond to one of its atoms is too low, by up to about half where that atom is much the lighter. The layer is held still too, so the stretch of a heavy atom's bond to one of its light atoms can be several times too low. The layer's copies are spectators, and whatever the equation names is added to them. Every structure has that same count, which stay whole on the slab but are arranged anew, and its energy is taken against the layer alone, as its own search arranged it, which needn't be the lowest way. What is added can squeeze the spectators into the rest of a small cell, which can cost more than on a wide face at this coverage. Only a metal atom that is added, bare or in a complex, may bond to spectators, and not if one of its ligands is their like. Any other bond to one counts as another species, and so as another step. Whether such a layer would form, or last at a process's temperature, isn't tested here.", "the_layer_alone_in_rev-vdW-DF2": {"copies_by_their_bonds": {"C to 4 Al and 1 Ti": 6, "C to 3 Al and 1 Ti": 4, "C to 4 Al and 2 Ti": 3, "C to 5 Al and 1 Ti": 2}, "copies_under_a_slab_atom": 9, "it_rebuilds_the_face": "It moves atoms of the slab by up to about 1.7 Å."}, "known_errors": ["Against 9 binding energies of H, O and small molecules on Ru, Rh and Ir, derived from measurements, the mean absolute error was 0.33 eV (29% of the mean size) in rev-vdW-DF2, 0.49 (43%) in r²SCAN+rVV10, 0.33 (29%) in optB88-vdW and 0.29 (25%) in RPBE. In rev-vdW-DF2, all of them were too strong. RPBE's error is mostly that of NH₃ and two alkanes, which it binds too weakly or not at all. In rev-vdW-DF2, 7 differences between them of over 0.2 eV (0.61 on average) were 25% off, and 100% had the right sign. So rev-vdW-DF2 missed our pass mark (0.2 eV and 25%, with differences under 50% off and 85% right in sign). Trends between faces are barely tested. No measured case had a halogen, a precursor or a large ligand, or was on Mo or a compound.", "That check is of clean faces. Among spectators only two values were checked, water's binding among O on Ru and CO's barrier to burning among O on Rh (with 0.44 of a layer, against the measured 0.5), and the mean absolute error was 0.18 eV (20% of the mean size) in rev-vdW-DF2, 0.33 (37%) in r²SCAN+rVV10, 0.18 (21%) in optB88-vdW and 0.27 (30%) in RPBE. These are too few for a pass.", "A lower arrangement may exist. A fragment that is no step's reactant has seldom had such a start.", "Of 161 random states and tops on covered faces, a search twice as long from another seed found one lower by over 0.1 eV for 29 (18%), by 1.12 eV at most, and only a higher one for 25. It found one for 1 of the 2 that had none.", "In 14 random cases with no spin in the narrower cells, VASP's r²SCAN+rVV10 gave the saddles' heights over their two ends within 0.008 eV of this program's on average (1.0% of their mean size), and 0.04 eV at worst."], "search": "The learned potential PET-MAD relaxed 124 starts, and then 64 changes to the lowest. Some were set aside, as two spectators came within bonding distance (61 starts); one of the slab's atoms left its site (3 starts). Another learned potential relaxed the lowest again. DFT relaxed 5 of the proposed structures.", "reaction": "Al(solid) → Al*", "its_energy_eV": {"covered": {"rev-vdW-DF2": -0.64, "r²SCAN+rVV10": -0.7, "optB88-vdW": -0.64, "RPBE": -0.59, "range": "0.11 eV, 17% of their mean size (0.06 eV without RPBE)", "signs": "agree"}, "clean": {"rev-vdW-DF2": 0.03, "r²SCAN+rVV10": 0.07, "optB88-vdW": 0.0, "RPBE": 0.03}}, "rise_from_the_clean_face_eV": {"rev-vdW-DF2": -0.67, "r²SCAN+rVV10": -0.77, "optB88-vdW": -0.64, "RPBE": -0.61, "range": "0.16 eV, 24% of their mean size (0.13 eV without RPBE)", "signs": "agree"}, "in_rev-vdW-DF2": {"bonded": "Al to 5 Al and 1 Ti; Al to a spectator's C (×2)", "bonded_on_the_clean_face": "Al to 5 Al", "bonds_to_the_slab_Å": {"Al1–Al(s)": [2.63, 2.64, 2.65, 2.99, 3.05], "Al1–Ti(s)": [3.15]}, "bader_charge_e": "not given, as its basins were doubtful", "work_function_eV": {"the_layer_alone": 4.15, "with_it": 4.22}, "wavenumbers_cm-1": "223 269 292", "to_the_nearest_spectators_Å": ["Al1–C(l) 2.09", "Al1–C(l) 2.11", "Al1–C(l) 3.80"], "structure_Å": "Al1 0.00 0.00 0.32; Ti(s) -2.02 -0.35 -2.08; Al(s) 0.67 -0.27 -2.21; Al(s) 0.36 2.61 0.07; Al(s) 1.48 -2.60 -0.27; Al(s) 2.57 1.32 -0.47; Al(s) -1.23 -2.29 -0.19; C(l) 1.80 -0.59 -0.57; C(l) -0.61 1.19 -1.32; C(l) -3.65 0.44 -0.62"}, "notes_on_the_results": {"doubts": ["Al*, with the layer, moves an atom of the slab by about 1.62 Å, so it doesn't simply lie on the face as that was cut."]}, "run_times": ["a search for a fragment's layers with the learned potential PET-MAD (108 atoms): 3,898 s on 16 vCPUs (AMD EPYC).", "anneals by molecular dynamics, and relaxations with a learned potential, and not DFT (99 atoms): 114 s on one shared H100.", "relaxations with a learned potential, and not DFT, 2 runs (99 to 100 atoms): 2 to 3 s each on one shared H100.", "rev-vdW-DF2 relaxation of a slab in our DFT code, 10 runs (99 to 100 atoms): 65 to 175 s each on 16 vCPUs (AMD EPYC, Intel Xeon).", "rev-vdW-DF2 single point on a slab in our DFT code, with a search for lower electronic states, 5 runs (99 to 100 atoms): 23 to 592 s each on 16 vCPUs (AMD EPYC, Intel Xeon).", "a search for a fragment's poses with the learned potential PET-MAD (85 atoms): 59 s on 16 vCPUs (AMD EPYC).", "a search for a fragment's poses among spectators with the learned potential PET-MAD (100 atoms): 745 s on 16 vCPUs (AMD EPYC).", "r²SCAN+rVV10 single point on a slab in our DFT code, with a search for lower electronic states, 3 runs (99 to 100 atoms): 102 to 159 s each on 16 vCPUs (AMD EPYC, Intel Xeon).", "optB88-vdW single point on a slab in our DFT code, with a search for lower electronic states, 3 runs (99 to 100 atoms): 39 to 76 s each on 16 vCPUs (AMD EPYC, Intel Xeon).", "RPBE single point on a slab in our DFT code, with a search for lower electronic states, 3 runs (99 to 100 atoms): 32 to 37 s each on 16 vCPUs (AMD EPYC, Intel Xeon).", "rev-vdW-DF2 force constants of an adsorbate by finite differences in our DFT code (100 atoms): 94 s on 16 vCPUs (Intel Xeon)."]}